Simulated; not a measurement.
{"formula": "LiPdAl2", "space_group": "Fm-3m", "property": "Raman spectrum", "method": {"name": "harmonic modes at Γ, from force constants by perturbation theory in r²SCAN", "program": "The DFT code, with our own scripts for the modes and their symmetries", "known_error": "In our tests on 8 metals, half of 23 measured Raman lines were met within 2.1%, but three were 13 to 15% off."}, "notes": ["The lines' areas aren't calculated.", "The k-points can move a metal's low modes far: in our tests a denser mesh raised one by half in one metal, and made a large imaginary one real in another."], "caution": "Some of these results are doubtful; see the notes after them.", "values": {"lines_allowed_by_symmetry": 1, "strongest_line_cm-1": 270, "strongest_line_percent_of_area": null, "strongest_line_efficiency_1e-9_per_cm_per_sr": null, "total_efficiency_1e-9_per_cm_per_sr": null, "lines": [{"frequency_cm-1": 270, "symmetry": "T2g", "kinetic_energy_and_motion": "Al 100%"}], "optical_modes_by_where_symmetry_allows_them": {"Raman": "T2g", "infrared": "2T1u"}}, "structure": {"cell": {"a": 6.062}, "sites": [["Li", "4a", 0, 0, 0], ["Pd", "4b", 0.5, 0.5, 0.5], ["Al", "8c", 0.25, 0.25, 0.25]], "relaxed_in": "r²SCAN", "starting_structure": "a measured one from the Crystallography Open Database"}, "ground_state": {"method": "r²SCAN", "program": "dft", "energy_above_hull_meV_per_atom": 0, "magnetic_order": "none"}, "notes_on_the_results": {"notes": ["In r²SCAN the crystal has no gap, so any laser would be in resonance.", "A separate calculation of its harmonic spectrum, by frozen waves, found no imaginary mode at its own wavevectors."]}, "run_times": {"this_property": ["r²SCAN DFPT Γ-point phonons with their ground state (4 atoms, 15×15×15 k-mesh): 62 s on 16 vCPUs (Intel Xeon)."]}}